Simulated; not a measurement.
{"formula": "Ti5Fe4Ga", "space_group": "P4/mmm", "property": "magnetocrystalline anisotropy and orbital moments", "method": {"name": "r²SCAN with spin–orbit coupling, in the projected form, by second variation, summed by tetrahedra", "program": "dft", "known_error": "On 20 ferromagnetic metals in our tests, given their measured structures and orders, it had the measured easy direction for 16 and the anisotropy constant within a factor of two for 10, but another order can reverse its sign. r²SCAN has no unique form for spins that can tilt. On 60 random magnets with small cells, in the DFT code but with smearing, older PAW data and coarser k-meshes, the spin–orbit part in its multicollinear form, which we trust less, differed from the projected form's by a median of 21%, and had the other sign for 6. In the projected form, second variation came within 10% of self-consistent runs for 56 of the 58 of those that had both."}, "notes": ["The anisotropy is for 0 K, and includes the dipolar energy. We haven't tested the orbital moments against measurements.", "An element's sites are numbered as they come in the structure.", "The remaining notes are on the crystal's structure and ground state.", "r²SCAN puts the magnetic metals Cr, Fe and Co too low in energy beside many of their compounds, so one that has been made can seem unstable, most of all where that element is among its competing phases.", "r²SCAN can give a metal moments that are too large, or that the real one lacks, and can choose the wrong order."], "caution": "The crystal's structure or ground state is in some doubt; see the notes after the results.", "structure": {"cell": {"a": 3.038, "c": 15.09}, "sites": [["Ti", "1a", 0, 0, 0], ["Ti", "2g", 0, 0, 0.1966], ["Ti", "2g", 0, 0, 0.389], ["Fe", "2h", 0.5, 0.5, 0.0991], ["Fe", "2h", 0.5, 0.5, 0.2997], ["Ga", "1d", 0.5, 0.5, 0.5]], "relaxed_in": "r²SCAN", "starting_structure": "a calculated one from the Alexandria database"}, "values": {"anisotropy_constant_MJ_per_m3": 0.14, "anisotropy_energy_meV_per_magnetic_atom": 0.031, "easy_axis": "c", "direction_is_clear_of_the_k_point_error": true, "spin_magnetisation_T": 0.15, "orbital_moments_μB": {"spins along c": {"Ti1": -0.021, "Ti2": -0.02, "Ti3": -0.015, "Fe1": 0.046, "Fe2": 0.032}, "spins along a": {"Ti1": -0.022, "Ti2": -0.019, "Ti3": -0.014, "Fe1": 0.043, "Fe2": 0.032}}}, "ground_state": {"method": "r²SCAN", "program": "dft", "energy_above_hull_meV_per_atom": 26, "magnetic_order": "ferrimagnetic", "kind_of_order_is_decided_in_this_method": false}, "notes_on_the_results": {"notes": ["Spin–orbit coupling is added to the collinear state by second variation. In r²SCAN the spin moments within atomic spheres are Ti1 −0.91, Ti2 −0.84, Ti3 −0.53, Fe1 1.92, Fe2 1.79 μB. The magnetic atoms are taken to be those of Fe1 and Fe2.", "The easy axis is c. Spins at right angles to it, along a, cost 0.0313 meV per magnetic atom more, so K = 0.144 MJ/m³, to within about 0.011 from the k-points and how they are summed.", "In meV per magnetic atom, the energy along a less that along c is made of +0.0324 from spin–orbit coupling in second variation with smearing, −0.0007 from removing the smearing and −0.0004 from the dipolar fields between the atoms (without a sample's shape). Half the change in each element's spin–orbit energy is Ti +0.0063, Fe +0.0290, Ga −0.0025. That splits what two elements cause together equally between them, and would add up to the first part if second order were exact.", "Orbital moments are means over a site's atoms, projected on orthogonalised (Löwdin) atomic orbitals, in second variation, and positive where parallel to the atom's spin.", "The anisotropy field 2|K|/M would be 2.35 T and the hardness 2.76, but no field, magnetic hardness or energy product is given as a value where μ₀M is under 0.2 T.", "The dipolar part is summed over the spin density of the run without spin–orbit coupling. It leaves out each atom's field on itself, taking an atom to be all the points that lie nearest to it. With touching spheres as the atoms, it would be +0.0000 meV per magnetic atom, in place of −0.0004.", "In its projected form, r²SCAN sees the spin density only along the direction that is being tested, so a tilt of the spins away from that direction has no exchange field.", "The finest k-mesh has 2,304 points. The directions' energies are summed on it by tetrahedra, which have no smearing but converge more slowly with the k-mesh. The density, the spin and orbital moments and the elements' shares have a Gaussian smearing of 0.1 eV. The PAW data and the cutoff, of 561 eV, are the defaults of the DFT code.", "The remaining notes are on the crystal's structure and ground state.", "The magnetic order is undecided, since the lowest states are too close to rank with confidence."]}, "run_times": {"this_property": ["r²SCAN single point (10 atoms, 288 k-points, spin-polarised): 31 s on 4 vCPUs (Intel Xeon).", "NumPy and SciPy, dipolar sum over the spin density: 6 s on 4 vCPUs (Intel Xeon).", "r²SCAN single point with force-theorem magnetic anisotropy, continued from the converged state (10 atoms, 288 k-points, 2,304-point k-mesh for the non-self-consistent bands, spin-polarised): 4.2 min on 4 vCPUs (Intel Xeon).", "Together these used 19 vCPU-minutes."]}}